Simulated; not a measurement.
{"formula": "GdCrCl6", "space_group": "C2", "property": "Bader charges", "method": {"name": "r²SCAN+U+rVV10 (U = 1 eV on Cr), with Bader's analysis of the density", "program": "our DFT code", "known_error": "In our tests on over 100 crystals, our DFT code's and VASP's mean charges of an element differed by 0.01 e in the median, and by about 0.3 e at most, in perchlorates, where our DFT code's match a calculation with all the electrons."}, "notes": ["A Bader charge is not an oxidation state: in a salt it's usually smaller, and in an alloy it also counts how the atoms share the space.", "Our own script averages the atoms' charges, and gives any maximum of the density on a bond between two like atoms of a non-metal or metalloid to those atoms.", "The remaining notes are on the crystal's structure and ground state.", "In our tests on five chlorides and bromides, the gap in r²SCAN with a U was up to 1.5 eV too narrow.", "r²SCAN+U+rVV10 can choose the wrong magnetic order, or give one to a crystal that really has none."], "caution": "The crystal's structure or ground state is in some doubt; see the notes after the results.", "values": {"mean_charges_e": {"Gd": 2.1, "Cr": 1.66, "Cl": -0.63}, "mean_basin_volumes_Å3": {"Gd": 16.2, "Cr": 9.1, "Cl": 30.5}}, "structure": {"cell": {"a": 6.455, "b": 11.175, "c": 6.194, "beta": 110.43}, "sites": [["Gd", "2a", 0, 0, 0], ["Cr", "2a", 0, 0.6679, 0], ["Cl", "4c", 0.2203, 0.6685, 0.7661], ["Cl", "4c", 0.2259, 0.8159, 0.2442], ["Cl", "4c", 0.2284, 0.519, 0.241]], "relaxed_in": "r²SCAN+U+rVV10 (U = 1 eV on Cr)", "starting_structure": "a calculated one from the Open Quantum Materials Database"}, "ground_state": {"method": "r²SCAN+U+rVV10", "program": "our DFT code", "energy_above_hull_meV_per_atom": 52, "magnetic_order": "ferrimagnetic", "kind_of_order_is_decided_in_this_method": false}, "notes_on_the_results": {"notes": ["The remaining notes are on the crystal's structure and ground state.", "The magnetic order is undecided, since the lowest states are too close to rank with confidence.", "The gap depends on the order: in r²SCAN+U+rVV10 and on the same k-points, another state, with opposed spins and no net moment, has a gap that is 0.25 eV wider."]}, "run_times": {"this_property": ["Our DFT code, r²SCAN+U+rVV10 single point with Bader charges (8 atoms, 192 k-points, spin-polarised): 42 s on 16 vCPUs (Intel Xeon)."]}}